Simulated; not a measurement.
{"formula": "BaAg4In6", "space_group": "P-6m2", "property": "barrier to an atom's migration", "of": {"atom": "Ba", "mechanism": "vacancy", "path": "the easiest that leads in all three directions"}, "method": {"name": "r²SCAN in a supercell, on paths from nudged elastic bands in the learned potential PET-MAD", "program": "The DFT code, with UPET 0.3.1 and ASE 3.30 for the paths", "known_error": ""}, "notes": ["The barrier is the least energy, above the lowest form of one isolated vacancy, at which the hops that were found join into one network in three directions. The energy to make the vacancy, its binding to other defects, and zero-point motion are left out.", "The supercell has 66 atoms and repeats every 12.4 Å, with the crystal's lattice held. The vacancy is neutral, since the crystal is a metal.", "The potential's own figures come from structures that the learned potential PET-MAD relaxed and DFT didn't. The potential was trained on r²SCAN.", "The search follows a limited number of forms and hops, and can miss a lower path.", "Fixed settings of the search for hops, unless a run says otherwise: BFGS relaxes the defect's forms to 0.015 eV/Å or for 150 steps, whichever comes first. Each hop is first relaxed halfway along, in up to 5 of the roomiest ways past the atoms in between. Only hops that may bear on a barrier, and a few more, get a band, by one of those ways. Another way gets one only if its middle lies below that band's top, so a lower way can be missed. A band starts with 5 to 9 images between its ends, and has springs of 1 eV/Å² and the improved tangent. FIRE moves it to 0.3 eV/Å or for 25 steps, and then, with its top image climbing and looser limits for the others, to 0.04 eV/Å or for 80 steps. A band that passes a resting place is split there. A top image that hasn't settled is then moved on its own, by BFGS. A hop is given up if its ends relax to other places, if over 0.12 eV/Å is left on its top image, or if an atom jumps over 2.2 Å between images. In a larger cell BFGS relaxes each form and saddle to 0.01 eV/Å or for 110 steps, with a saddle kept from moving along its unstable mode, or along its band if none is found. It counts as lost there if its fastest atom's distance to one of its 4 nearest neighbours changes by over 0.3 Å. Any band still running 120 minutes into the search is stopped, and so is any relaxation at 180 minutes.", "Fixed settings of the denser bands in PET-MAD: up to 12 hops that still have no saddle, and may decide the easiest path or the barrier that was asked for, get such bands from two starts, and keep the lower. Those have 7 to 35 images between their ends, whatever number the run has set, and springs of 5 eV/Å². FIRE moves them whole for up to 250 steps, and only then do their top images climb, by BFGS. They are given up 220 minutes into the search, and in this potential the search's other two limits on time are 180 minutes longer than usual.", "Fixed settings of DFT's correction of a hop: it takes up to 10 quasi-Newton steps, which start from the potential's force constants and move no atom over 0.2 Å. They end once the next is predicted to change the energy by under 0.02 eV, or 0.06 after the last that is allowed, and that change is added. A saddle whose first forces reach 0.15 eV/Å (rms) is also tested by a step off it, if any step is left."], "caution": "Some of these results are doubtful; see the notes after them.", "structure": {"cell": {"a": 8.06, "c": 4.681}, "sites": [["Ba", "1a", 0, 0, 0], ["Ag", "1c", "1/3", "2/3", 0], ["Ag", "3k", 0.7899, 0.2101, 0.5], ["In", "3j", 0.5362, 0.4638, 0], ["In", "3k", 0.2006, 0.7994, 0.5]], "relaxed_in": "r²SCAN", "starting_structure": "a calculated one from the Alexandria database"}, "values": {"barrier_in_all_three_directions_eV": 3.54, "hops_calculated_in_DFT": [{"between": "two Ba sites", "length_Å": 4.68, "direction": "along c", "saddle_above_the_lowest_form_eV": 2.88}, {"between": "two Ba sites", "length_Å": 8.06, "direction": "along a", "saddle_above_the_lowest_form_eV": 3.54}], "neighbours_of_the_moving_atom": {"at_the_limiting_saddle": "2 Ag at 3.13 to 3.17 Å and 7 In at 3.31 to 3.62 Å", "nearest_other_atom_there": "In at 4.20 Å", "nearest_Ag_there_had_they_not_moved": "2.41 to 2.62 Å", "nearest_Ag_when_it_is_on_its_lattice_site": "6 at 3.75 Å"}, "by_the_learned_potential_alone": {"barrier_in_all_three_directions_without_size_correction_eV": 3.7, "energies_along_the_limiting_hop_without_size_correction_eV": [0.0, 2.46, 0.8, 0.85, 0.4, 1.09, 2.87, 3.53, 3.54, 3.53, 3.7, 2.6, 1.82, 0.0], "limiting_hop_bows_by_Å": 0.8}}, "ground_state": {"method": "r²SCAN", "program": "dft", "energy_above_hull_meV_per_atom": 21, "magnetic_order": "none"}, "notes_on_the_results": {"notes": ["For the vacancy, DFT's energy is that of a structure which the potential relaxed and DFT didn't, since DFT's forces on it were already small. Only hops between Ba's own sites were tried, though in an alloy a path through another element's may be lower.", "The barrier isn't corrected for the strain between the defect and its periodic copies, which is often worth 0.1 eV. The potential's correction, from a cell of 264 atoms (18.6 Å), wasn't applied, since not every form and saddle could be followed into that cell.", "In the potential, and before any correction for the cell's size, the limiting hop has a resting place on the way, 3.30 eV below the saddle.", "On the potential's vacancy and saddle, r²SCAN found forces of 0.05 eV/Å (rms). Relaxing the saddle in r²SCAN moved atoms by up to 0.17 Å. That took 1 step for the saddle.", "Of 3 candidate hops, the potential has a finished band for 2. Those with no finished band include one of 9.32 Å along ⟨101⟩, whose roughly relaxed middle lies at 4.32 eV.", "The limiting hop has another hump, at 3.54 eV in the potential, which DFT didn't calculate, so the barrier may be higher.", "The easiest path, which crosses the crystal along c, takes 2.78 eV with a size correction, by a calculation that rests partly on structures which only the potential relaxed.", "The potential's own barrier is rough, as any over 3 eV is, since a potential learns few cells that are so squeezed.", "In the supercell the potential has 2.97 eV for the saddle that limits its own easiest path, and on the same structures, with no atom moved, a second potential, PET-OMat, has 2.95 eV."]}, "run_times": {"this_property": ["The learned potential PET-MAD, relaxations and nudged elastic bands for a vacancy's hops, then single points of the smaller cell in PET-OMat (65 atoms, at least 2 paths, minima and saddles relaxed again with 263 atoms): 29 min on 16 vCPUs (AMD EPYC).", "The learned potential PET-MAD, finite-difference Hessian to precondition DFT's steps, 3 runs (65 atoms): 56 to 63 s each on 4 vCPUs (AMD EPYC), summing to 2.9 min.", "r²SCAN single point, 5 runs (65 atoms, 50 k-points): 63 s to 3.2 min each on 16 vCPUs (AMD EPYC), summing to 9.3 min.", "Together these used 10 vCPU-hours."]}}